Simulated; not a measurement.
{"formula": "In3AlSb4", "space_group": "P-43m", "property": "point defect", "of": {"defect": "Mg on Al's site"}, "method": {"name": "r²SCAN+rVV10 supercell at one k-point, searched from several starting structures in PBEsol, corrected for its size, and set against HSE06's band edges", "program": "VASP 6.6.1, with our DFT code for the band edges and the permittivity, and pydefect 0.10.1 for the correction", "known_error": "Twenty-four acceptors' levels were 0.26 eV from measured ones on average, and mostly too deep; formation energies were 0.5 eV off for Schottky and Frenkel pairs, nearly all in halides, and a like calculation of neutral oxygen vacancies was 0.8 eV off."}, "notes": ["Charges from +1 to −1 were calculated, in a supercell of 48 atoms whose images lie 11.1 Å apart. There, at one mean-value k-point, away from Γ, VASP relaxed six defect structures with PBEsol, and then, with r²SCAN+rVV10, the best at each charge that the defect held. A relaxation stops, often at its first step in the second functional, once it is predicted to gain under 4 meV more in the first or 8 meV in the second, and that gain is counted. One that runs out of steps may have up to 50 meV left. The size correction (after Kumagai and Oba) uses a static permittivity of 15.2.", "Only the nearest neighbours are listed, so longer bonds may be left out.", "The remaining notes are on the crystal's structure and ground state.", "Without spin–orbit coupling, a narrow gap in r²SCAN+rVV10 of a compound of Sb, Te, Hg or Tl can be too wide as well as too narrow.", "With spin–orbit coupling a gap in r²SCAN+rVV10 is usually too narrow, so it needn't be nearer the real one than the gap without."], "values": {"host_band_gap_eV": 0.84, "stable_charges": [0, -1], "transition_levels": [{"charges": "0/-1", "above_valence_band_eV": 0.02, "below_conduction_band_eV": 0.81, "kind": "shallow acceptor"}], "formation_energy_with_fermi_level_at_valence_band_top_eV": {"0": 0.6, "-1": 0.63}, "formation_energy_with_fermi_level_in_mid_gap_eV": 0.21, "growth_for_these_energies": {"favours_the_defect": "most", "chemical_potentials_from_elements_at_0_K_eV": {"Mg": -0.82, "Al": -0.48}, "in_equilibrium_with": ["the phases into which the crystal would decompose, in its place", "elemental Sb", "solid InSb from the Materials Project", "solid Mg₃Sb₂ from the Materials Project"]}}, "structure": {"cell": {"a": 6.427}, "sites": [["In", "3c", 0, 0.5, 0.5], ["Al", "1a", 0, 0, 0], ["Sb", "4e", 0.2415, 0.2415, 0.2415]], "relaxed_in": "r²SCAN+rVV10", "starting_structure": "an ordered model of a disordered alloy, made by putting other elements into a structure from the Materials Project or the Crystallography Open Database and relaxing it with the learned potential PET-OMat"}, "ground_state": {"method": "r²SCAN+rVV10", "program": "our DFT code", "energy_above_hull_meV_per_atom": 6, "magnetic_order": "none"}, "notes_on_the_results": {"notes": ["Aligned by the mean electrostatic potential, HSE06's valence-band top lies 0.14 eV below r²SCAN+rVV10's, and its conduction-band bottom 0.10 eV above r²SCAN+rVV10's, whose gap is 0.59 eV with the supercell's settings. These values leave out spin–orbit coupling, which narrows the ground state's gap by 0.21 eV. Unless it is said below, a deep level stays put while those edges move, so its depth changes by that edge's shift.", "The level (0/−1) is shallow: no deeper state of its hole was found by a search that began in PBEsol, and a hydrogen-like model with a calculated band mass of 0.42 free-electron masses binds it by roughly 0.024 eV.", "At a charge of −1, it has 4 Sb at 2.78 Å, where Al had 4 Sb at 2.69 Å.", "These energies put the crystal 6 meV per atom above its competing phases of other formulas, which is within the functional's error, so it is taken as level with them, which narrows the chemical potentials' range or fixes them.", "With the Fermi level less than 0.21 eV below the conduction-band bottom its energy is below zero, so it would form until it had pushed the Fermi level back.", "The remaining notes are on the crystal's structure and ground state.", "Another structure of this formula, one built by analogy with a form of In₃GaSb₄, in space group I-42m, lies 5 meV per atom below the crystal."]}, "run_times": {"this_property": ["Our DFT code, r²SCAN single point, 2 runs (8 atoms): 11 s (32 k-points) and 18 s (128 k-points) on 4 vCPUs (Intel Xeon).", "Our DFT code, r²SCAN single point with band energies, 3 runs (8 atoms, 5×5×5 k-mesh): from 14 s (bands at 4 k-points) to 20 s (bands at 36 k-points) on 4 vCPUs (Intel Xeon), summing to 49 s.", "Our DFT code, HSE06 single point with band energies (8 atoms, 54 k-points, bands at 2 k-points): 29 s on 16 vCPUs (AMD EPYC).", "Our DFT code, r²SCAN DFPT Γ-point phonons, permittivity and Born charges with their ground state (8 atoms, 128 k-points, 128-point k-mesh for the density and further k-points of its own for the field's response): 39 s on 16 vCPUs (AMD EPYC).", "pydefect, finite-size charge corrections, 5 runs: 2 to 3 s each on 4 vCPUs (Intel Xeon), summing to 12 s.", "Its runs, timed or not, include those on the perfect crystal, and any on an element, but not those behind its hull of competing phases."]}}